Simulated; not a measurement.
{"formula": "TiSnO4", "space_group": "I4_1md", "property": "point defect", "of": {"defect": "Sb on Sn's site"}, "method": {"name": "r²SCAN supercell at one k-point, searched from several starting structures in PBEsol, relaxed in VASP, given its energies by single points in our DFT code, corrected for its size, and set against HSE06's band edges", "program": "VASP 6.6.1 for the supercells' structures, with our DFT code for their energies, our DFT code for the band edges and the permittivity, and pydefect 0.10.1 for the correction", "known_error": "Twenty donors' levels were 0.15 eV from measured ones on average, but the seven deeper than 0.1 eV were 0.4 off and the worst 1.4; formation energies were 0.5 eV off for Schottky and Frenkel pairs, nearly all in halides, and a like calculation of neutral oxygen vacancies was 0.8 eV off. All those tests but the oxygen vacancies' had VASP's energies for the supercells, and not our DFT code's. The cells weren't relaxed again in our DFT code, which would usually change the energies only slightly. A capture's relaxation and emission peak are more sensitive to that."}, "notes": ["Charges from +1 to −1 were calculated, in a supercell of 96 atoms whose images lie 11.2 Å apart. There, at one mean-value k-point, away from Γ, VASP relaxed eleven defect structures with PBEsol, and then, with r²SCAN, the best at each charge that the defect held. A relaxation stops, often at its first step in the second functional, once it is predicted to gain under 4 meV more in the first or 8 meV in the second, and that gain is counted. One that runs out of steps may have up to 50 meV left. The size correction (after Kumagai and Oba) uses a static permittivity of 26 to 137 by axis.", "The remaining notes are on the crystal's structure and ground state.", "The gap in r²SCAN is typically 20 to 30% too narrow, by our tests."], "caution": "Some of these results are doubtful; see the notes after them.", "values": {"host_band_gap_eV": 3.44, "stable_charges": [1, 0, -1], "transition_levels": [{"charges": "+1/0", "above_valence_band_eV": 3.14, "below_conduction_band_eV": 0.29, "kind": "electron localised at the defect"}, {"charges": "0/-1", "above_valence_band_eV": null, "below_conduction_band_eV": null}], "formation_energy_with_fermi_level_at_valence_band_top_eV": {"+1": -2.85, "0": 0.29, "-1": 3.71}, "formation_energy_with_fermi_level_in_mid_gap_eV": -1.13, "growth_for_these_energies": {"favours_the_defect": "most", "chemical_potentials_from_elements_at_0_K_eV": {"Sb": -0.57, "Sn": -1.68}, "in_equilibrium_with": ["the phases into which the crystal would decompose, in its place", "solid SnO₂ from the Materials Project", "solid SbO₂ from the Materials Project"]}, "unpaired_electrons": {"+1": 0, "0": 1, "-1": 0}, "capture_of_a_carrier": {"charge_before": 0, "captures": "hole", "zero_phonon_line_eV": 3.14, "relaxation_energy_eV": 0.8, "mean_phonon_energy_meV": 77, "huang_rhys_factor": 10.4, "classical_barrier_to_nonradiative_capture_eV": 1.71, "emission_peak_if_radiative_eV": 2.34, "emission_width_at_300_K_eV": 0.61}}, "structure": {"cell": {"a": 6.618, "c": 6.177}, "sites": [["Ti", "4a", 0, 0, 0], ["Sn", "4a", 0, 0, 0.4978], ["O", "8b", 0, 0.1932, 0.7589], ["O", "8b", 0, 0.1965, 0.2363]], "relaxed_in": "r²SCAN", "starting_structure": "a calculated one from the Alexandria database"}, "ground_state": {"method": "r²SCAN", "program": "our DFT code", "energy_above_hull_meV_per_atom": 49, "magnetic_order": "none"}, "notes_on_the_results": {"notes": ["Aligned by the mean electrostatic potential, HSE06's valence-band top lies 0.75 eV below r²SCAN's, and its conduction-band bottom 0.50 eV above r²SCAN's, whose gap is 2.18 eV with the supercell's settings. These values leave out spin–orbit coupling, which hardly changes the ground state's gap. Unless it is said below, a deep level stays put while those edges move, so its depth changes by that edge's shift.", "The formation energies and levels are from single points in our DFT code with r²SCAN, at the same k-point, on the structures that VASP relaxed: the perfect cell's and the defect's at charges of +1 and −1, and also as the trapped electron distorts it. The elements' energies are our DFT code's too, as the chemical potentials are. The structures, the spins, the orbitals that decide which states count and the relaxation that follows a capture are VASP's. So are r²SCAN's own gap and band edges above, and the energy by which the perfect crystal traps a carrier, which therefore compares only roughly with the energies here.", "At the level (+1/0) the electron is localised on a single Ti (one with 6 O neighbours). Its energy is taken from the orbital that it fills, in the distorted cell with that orbital empty, since r²SCAN would spread it out, and moves with the conduction-band bottom from r²SCAN to HSE06. The level (0/−1) isn't settled, since if the localised electron comes out too deep, it comes out too near the conduction band. The crossing (+1/−1) doesn't depend on that, and lies 3.28 eV above the valence-band top.", "At a charge of +1, it has 6 O at 1.98 Å, where Sn had 6 O at 2.03 to 2.07 Å. At a charge of −1, it has 6 O at 2.11 to 2.19 Å, where Sn had 6 O at 2.03 to 2.07 Å. At a charge of 0 the defect has the localised electron. 86% of its orbital is on one Ti. The Ti's 6 bonds to O, of 1.91 to 2.04 Å, lengthen by between 0.00 and 0.14 Å.", "These energies put the crystal 49 meV per atom above its competing phases of other formulas, so it is taken as level with them, which narrows the chemical potentials' range or fixes them.", "At a charge of 0 the defect can capture a hole from the valence-band top, which frees 3.14 eV. The atoms then move, by 1.4 amu^½ Å in mass-weighted distance, and give 0.80 eV to phonons, so the emission peaks at 2.34 eV. Of that relaxation, 0.32 eV is the correction for the cell's size, mostly for the ions' polarisation beyond it. The motion and its forces are only those within the cell. By the forces that set off that motion, the phonons' mean energy is 77 meV, and so the Huang–Rhys factor is 10. That makes the band 0.58 eV wide at half its height in the cold, and 0.61 eV at 300 K. The two states' parabolas cross 1.7 eV up, which is the classical barrier to capture without light. Any error in HSE06's gap passes into these energies. Stiff modes rule the phonons' mean energy, so the Huang–Rhys factor is a lower bound. The hole is taken from its band's edge, though by this method it first traps itself in this crystal, by 0.21 eV, which would lower the zero-phonon line by as much. In our tests in GaN, this method's emission peaks were 0.15 to 0.9 eV too low.", "These numbers aren't settled, and are only for information. Counted from the valence-band top, the runs put the level (0/−1) at 3.41 eV.", "O₂ is taken as no richer than at 1000 K and 1 bar, and all else is at 0 K. With the Fermi level less than 2.85 eV above the valence-band top its energy is below zero, so it would form until it had pushed the Fermi level back.", "The charge 0 is stable by only 0.13 eV, which is within this method's error, so it may not be stable at all. Only the nearest neighbours are listed, so longer bonds may be left out. In such a compound of Ti, HSE06's gap may be too wide as well as too narrow, and the levels' depths err with it. The edges' error also passes into the formation energies of charged states, and of those with a shallow or localised carrier.", "The remaining notes are on the crystal's structure and ground state.", "Another structure of this formula, one from the Materials Project in space group Cmmm, lies 24 meV per atom below the crystal."]}, "run_times": {"this_property": ["Our DFT code, r²SCAN single point, 5 runs: from 8 s (12 atoms, 4×4×4 k-mesh) to 95 s (96 atoms, 1 k-point, charged cell) on 4 vCPUs, summing to 5.4 min.", "Our DFT code, HSE06 single point (12 atoms, 4×4×4 k-mesh): 14 s on 16 vCPUs (AMD EPYC).", "Our DFT code, r²SCAN single point with band energies, 2 runs (12 atoms, 5×5×5 k-mesh): 9 s (bands at 4 k-points) and 31 s (bands at 18 k-points) on 4 vCPUs.", "Our DFT code, r²SCAN DFPT Γ-point phonons, permittivity and Born charges with their ground state (12 atoms, 5×5×5 k-mesh, further k-points of its own for the field's response): 26 s on 16 vCPUs (AMD EPYC).", "Our DFT code, r²SCAN DFPT Γ-point phonons with their ground state (12 atoms, 8×8×8 k-mesh): 53 s on 16 vCPUs (AMD EPYC).", "pydefect, finite-size charge corrections, 20 runs: 2 to 3 s each on 4 vCPUs, summing to 46 s.", "Its runs, timed or not, include those on the perfect crystal, and any on an element, but not those behind its hull of competing phases."]}}